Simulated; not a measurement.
{"formula": "Al2Si2O7", "space_group": "C2/c", "property": "point defect", "of": {"defect": "F on O's site", "site": ["O", "8f", 0.2144, 0.4209, 0.106]}, "method": {"name": "r²SCAN supercell at one k-point, searched from several starting structures in PBEsol, corrected for its size, and set against HSE06's band edges", "program": "VASP 6.6.1, with our DFT code for the band edges and the permittivity, and pydefect 0.10.1 for the correction", "known_error": "Twenty donors' levels were 0.15 eV from measured ones on average, but the seven deeper than 0.1 eV were 0.4 off and the worst 1.4; formation energies were 0.5 eV off for Schottky and Frenkel pairs, nearly all in halides, and a like calculation of neutral oxygen vacancies was 0.8 eV off."}, "notes": ["The remaining notes are on the crystal's structure and ground state.", "The gap in r²SCAN is typically 20 to 30% too narrow, by our tests."], "caution": "Some of these results are doubtful; see the notes after them.", "values": {"host_band_gap_eV": 7.19, "stable_charges": [1, -1], "transition_levels": [{"charges": "+1/-1", "above_valence_band_eV": 5.28, "below_conduction_band_eV": 1.91}], "formation_energy_with_fermi_level_at_valence_band_top_eV": {"+1": -2.91, "0": 2.98, "-1": 7.66}, "formation_energy_with_fermi_level_in_mid_gap_eV": 0.69, "growth_for_these_energies": {"favours_the_defect": "most", "chemical_potentials_from_elements_at_0_K_eV": {"F": -4.87, "O": -4.53}, "in_equilibrium_with": ["the phases into which the crystal would decompose, in its place", "elemental Si", "solid SiO₂ from the Materials Project", "solid Al₂SiO₅ from the Materials Project", "solid Al₂SiO₄F₂ from the Materials Project"]}}, "structure": {"cell": {"a": 6.91, "b": 7.656, "c": 9.4, "beta": 111.5}, "sites": [["Al", "8f", 0.1753, 0.0743, 0.4782], ["Si", "8f", 0.2386, 0.2533, 0.7953], ["O", "4e", 0, 0.6817, 0.25], ["O", "8f", 0.1078, 0.0901, 0.1055], ["O", "8f", 0.2144, 0.4209, 0.106], ["O", "8f", 0.2192, 0.2685, 0.366]], "relaxed_in": "r²SCAN", "starting_structure": "a calculated one from the Materials Project"}, "ground_state": {"method": "r²SCAN", "program": "our DFT code", "energy_above_hull_meV_per_atom": 8, "magnetic_order": "none"}, "notes_on_the_results": {"notes": ["Charges from +1 to −1 were calculated, in a supercell of 88 atoms whose images lie 9.5 Å apart. There, at one mean-value k-point, away from Γ, VASP relaxed 14 defect structures with PBEsol, and then, with r²SCAN, the best at each charge that the defect held. A relaxation stops, often at its first step in the second functional, once it is predicted to gain under 4 meV more in the first or 8 meV in the second, and that gain is counted. One that runs out of steps may have up to 50 meV left. The size correction (after Kumagai and Oba) uses a static permittivity of 5.7 to 7.1 by axis. Of three sites it is on the one that is lowest at a charge of +1, by 0.61 and 0.72 eV in PBEsol. Its other charges were started only there, and on another site its levels may differ. Of the four sites that O has, only three were calculated.", "Aligned by the mean electrostatic potential, HSE06's valence-band top lies 0.89 eV below r²SCAN's, and its conduction-band bottom 0.22 eV above r²SCAN's, whose gap is 6.07 eV with the supercell's settings. Unless it is said below, a deep level stays put while those edges move, so its depth changes by that edge's shift.", "The level (+1/−1) takes more than one electron at once (negative U), and there the charge 0 lies 0.60 eV higher.", "At a charge of +1, it has 1 Si at 1.71 Å and 1 Al at 1.90 Å, where O had 1 Si at 1.59 Å and 1 Al at 1.74 Å. At a charge of −1, it has 2 Al at 1.88 to 2.15 Å, where O had 1 Si at 1.59 Å and 1 Al at 1.74 Å (of which 1 Si is now 2.77 Å away), and lies 1.5 Å off the site, and one O atom has moved 0.8 Å away from the defect's site.", "These energies put the crystal 8 meV per atom above its competing phases of other formulas, which is within the functional's error, so it is taken as level with them, which narrows the chemical potentials' range or fixes them.", "F₂ and O₂ are taken as no richer than at 1000 K and 1 bar, and all else is at 0 K. With the Fermi level less than 2.91 eV above the valence-band top its energy is below zero, so it would form until it had pushed the Fermi level back.", "Only the nearest neighbours are listed, so longer bonds may be left out. HSE06 often makes so wide a gap too narrow, by a few tenths of an eV or, in the widest, by over 2 eV, so levels may lie further from one edge or both than is given, and one just inside the true gap may be missed. The edges' error also passes into the formation energies of charged states, and of those with a shallow or localised carrier."]}, "run_times": {"this_property": ["Our DFT code, r²SCAN single point (22 atoms, 45 k-points): 8 s on 4 vCPUs (AMD EPYC).", "Our DFT code, HSE06 single point (22 atoms, 30 k-points): 32 s on 16 vCPUs (AMD EPYC).", "Our DFT code, r²SCAN single point with band energies (22 atoms, 108 k-points, bands at 4 k-points): 6 s on 16 vCPUs (AMD EPYC).", "Our DFT code, r²SCAN DFPT Γ-point phonons, permittivity and Born charges with their ground state (22 atoms, 45 k-points, further k-points of its own for the field's response): 4 s on one H100 GPU.", "pydefect, finite-size charge corrections, 13 runs: 2 to 3 s each on 4 vCPUs (AMD EPYC), summing to 30 s.", "Its runs, timed or not, include those on the perfect crystal, and any on an element, but not those behind its hull of competing phases."]}}